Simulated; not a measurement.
{"what": "Modifying a surface, as before an etch: OH replaced by F, on hydroxylated monoclinic ZrO₂(-111), with 4.5 bridging OH per nm²", "coverage": "6 exchanges in the cell, which is 4.5 per nm², or 2 for each (1×1) cell of the unreconstructed face", "series": "The coverage changes, through 1, 2, 4 and 6 in the cell.", "method": "Plane-wave PAW DFT in our DFT code, with a smooth cutoff centred on 570 eV, a Γ-centred 2×2 mesh, a dipole correction, and Gaussian smearing of 0.02 eV, extrapolated to zero. Slabs and gases were relaxed in r²SCAN+rVV10. RPBE, rev-vdW-DF2 and HSE06 are single points on the r²SCAN+rVV10 structures and lattice, and of those only rev-vdW-DF2 has dispersion. The cell keeps the untreated lattice, so a modified layer can be strained. Energies have no zero-point, thermal or spin–orbit terms, and none is a barrier. Each slab's energy had a search for lower electronic states, spin-polarised ones included (a lighter one in HSE06). Each gas is the lowest of a few shapes, in each functional's own lowest spin, which needn't be the measured ground state.", "starting_surface": "Zr₃₆H₁₂O₇₈, over 133.1 Å². The slab was cut from the bulk crystal, with 3 trilayers, of which the lowest is held. Water was split on it, at places that were sought with the learned potential PET-MAD and ranked in r²SCAN+rVV10. Its back has the same ending, which is held too. Every OH bridges two Zr, whereas half of those on the like face of HfO₂ are terminal, so the two differ in their sites as well as their cation.", "search": "Basin hopping with short anneals, on the learned potentials PET-MAD-XS and PET-MAD-S (1.6), which have no spin, tried 10,122 structures, with the added atoms on the surface, in its bonds and beneath it. The lowest structures on like materials and with other added elements were also tried here, first on a learned potential. The surface's own atoms could move, but none was added or lost beyond the exchange, which fixes only the net composition. A structure didn't count if a molecule had come off (but for a hydride that hydrogen bonds hold), if two like added atoms had bonded, if one lay among the held atoms, or if it stood over 6 Å above the starting top. DFT calculated 18 of them and relaxed 12, with PET-MAD-S choosing the optimiser's steps. The lowest in this cell needn't be the real surface's form, nor one that it can reach.", "known_errors": "This surface's values haven't been checked against measurements. On elemental metals, r²SCAN+rVV10 overbound 14 measured adatoms by a mean 12% of their bonds (0.41 eV), and RPBE erred by 5%. Against nine measured enthalpies of reactions among main-group gases, the bare electronic energies were off by a mean 2% (0.16 eV) in r²SCAN+rVV10, 8% in RPBE, 5% in rev-vdW-DF2 and 2% in HSE06. Against four of tungsten's fluorides, which also lack spin–orbit coupling, r²SCAN+rVV10 overbound by a mean 7% (0.9 eV). Removal energies haven't been checked against measurements, and aren't etch rates. They can jump by several eV between coverages, with how well the hole heals. Of about 1,600 whose remaining atoms another calculation also reached, a fifth were over 10% lower with the rest in its lowest known form. RPBE's removal energies can be far below the others'. In one test each on Si, TiN and HfO₂, relaxing the slabs in RPBE at its own volume raised them by 1, 5 and 19% (up to 0.65 eV), which closed under a fifth of that difference. A second search, twice as hard and from another seed, ended over 0.05 eV a cell above or below the first in 3 of 78 plain overlayers, and in 33 of 76 rebuilt layers. Those 33 differed by a median 3% of the mean reaction energy (0.04 eV), and four by over 10%. On the same structures and one k-point, VASP differed from our DFT code by a mean 0.7% in both 173 reaction energies (0.01 eV) and 100 removal energies (0.03 eV).", "lowest_structure_in_r²SCAN+rVV10": "The added atoms lie on the surface, and break none of its back bonds.", "reaction_energies_eV (negative is downhill)": [{"reaction": "OH(surface) + HF(g) → F(surface) + H₂O(g)", "mean_from_the_starting_surface": {"r²SCAN+rVV10": -0.49, "RPBE": -0.55, "rev-vdW-DF2": -0.45, "HSE06": -0.5}, "methods_on_its_sign": "they agree", "mean_from_4_to_6_in_the_cell": {"r²SCAN+rVV10": -0.42, "RPBE": -0.49, "rev-vdW-DF2": -0.38, "HSE06": -0.44}}, {"reaction": "OH(surface) + 1/2 F₂(g) → F(surface) + 1/2 O₂(g) + 1/2 H₂(g)", "mean_from_the_starting_surface": {"r²SCAN+rVV10": -0.82, "RPBE": -0.89, "rev-vdW-DF2": -0.74, "HSE06": -0.79}, "methods_on_its_sign": "they agree"}], "taking_off_an_atom": {"about": "The energy to take one atom of the surface into the gas, alone or with ligands from within 5 Å. PET-MAD-S ranked up to 12 unlike atoms that have enough within that reach, mostly with only their own and the nearest others, and DFT relaxed what the easiest of those left behind. That had no further search, so each value is an upper bound on its reaction's energy in this cell. A lone atom was taken from a modified site. Bonds and moves are net changes, since a like atom can drop into the hole. Only these products were tried.", "from_this_surface": [{"leaves_as": "ZrF₄(g)", "its_unpaired_electrons_in_r²SCAN+rVV10": 0, "energy_eV": {"r²SCAN+rVV10": 8.41, "RPBE": 4.3, "rev-vdW-DF2": 7.22, "HSE06": 6.72}, "methods_on_the_sign": "they agree", "bonds_cut": {"Zr–O": 6, "Zr–F": 6}, "its_ligands": "It had none of its 4 ligands, and took 4 from other atoms.", "atoms_tried": 2, "largest_move_of_the_rest_Å": 1.58}]}, "the_modified_layer": {"about": "All in r²SCAN+rVV10, as means over each group. For the surface's own atoms, two numbers are the values before and after the modification. Bonds are judged by distance. A back bond joins two of the starting surface's atoms, other than H and terminal groups, and counts as broken once it's 25% longer or another atom has gone into it. ICOHP (more negative for a stronger covalent bond, and not a bond energy) and the bond order ICOBI come from our DFT code's own, still provisional projection, and compare only between bonds of the same elements. Bader's charges are left out where their basins are in doubt. Löwdin's depend on the projection, and show only trends.", "added_atoms": [{"atoms": "3 F, bonded to 2 Zr", "height_over_those_Å": 1.26, "Bader_charge_e": -0.77, "Löwdin_charge_e": -0.48, "F–Zr": {"length_Å": 2.154, "range_Å": [2.13, 2.18], "ICOHP_eV": -3.54, "ICOBI": 0.39}}, {"atoms": "3 F, bonded to 1 Zr", "height_over_those_Å": 1.56, "Bader_charge_e": -0.78, "Löwdin_charge_e": -0.52, "F–Zr": {"length_Å": 2.066, "ICOHP_eV": -4.45, "ICOBI": 0.51}}], "lowest_and_highest_added_atom_over_the_starting_top_Å": [-0.79, -0.57], "mean_distance_to_the_nearest_like_added_atom_Å": {"F": 3.34}, "the_surface's_atoms": [{"atoms": "9 Zr, bonded to 1 F of the added atoms", "rise_Å": -0.03, "Bader_charge_e": [2.68, 2.7], "change_of_Löwdin_charge_e": 0.05, "back_bonds_an_atom": {"before": 7.0, "kept": 5.7, "lost_in_the_exchange": 1.3}, "kept_back_bonds": {"to": "O", "length_Å": [2.169, 2.166], "ICOHP_eV": [-3.98, -4.02], "ICOBI": [0.529, 0.538]}}], "broken_back_bonds_in_the_cell": 0}, "levels_eV": {"about": "The edges are the highest filled and lowest empty levels on the mesh, from the vacuum over the top face. The whole slab's are often states of its untreated back. They are a thin slab's, which may be surface states, and aren't the bulk's ionisation energy or electron affinity.", "edges": {"r²SCAN+rVV10": {"before": {"whole_slab": [-6.5, -2.13]}, "after": {"whole_slab": [-7.38, -2.97]}}, "HSE06": {"before": {"whole_slab": [-7.2, -1.72]}, "after": {"whole_slab": [-8.09, -2.58]}}}, "rise_of_the_vacuum_level_over_the_held_atoms'_potential": {"r²SCAN+rVV10": 0.84, "RPBE": 0.82, "rev-vdW-DF2": 0.84, "HSE06": 0.86}}, "other_structures": {"others_that_r²SCAN+rVV10_relaxed_to_within_0.01_to_0.2_eV_a_cell": 0, "some_with_other_sites_or_bonds (which needn't be the next lowest)": [{"r²SCAN+rVV10_energy_above_this_one_eV_a_cell": 0.21, "added_atoms": "4 F bonded to 2 Zr; 2 F bonded to 1 Zr. Broken bonds of the surface's own: 0."}, {"r²SCAN+rVV10_energy_above_this_one_eV_a_cell": 0.56, "added_atoms": "3 F bonded to 2 Zr; 2 F bonded to 1 Zr; 1 F bonded to 3 Zr, with at least one of those over 0.6 Å above it. Broken bonds of the surface's own: 0."}]}, "structure": {"about": "Relaxed in r²SCAN+rVV10, in Cartesian Å, and without its 78 deepest atoms.", "cell": [[11.97, 0.0, 0.0], [-4.981, 11.115, 0.0], [0.0, 0.0, 30.0]], "added": ["F 2.63 7.07 11.85", "F -3.02 10.77 11.85", "F 8.28 3.36 11.85", "F 1.07 10.02 11.64", "F 6.72 6.31 11.64", "F 0.41 2.61 11.64"], "others": ["O 4.04 9.18 11.07", "O 3.37 1.77 11.07", "O -2.28 5.48 11.07", "O 4.17 5.32 10.90", "O 9.82 1.62 10.90", "O -1.48 9.03 10.90", "O 5.85 1.57 10.83", "O 0.20 5.28 10.83", "O 6.52 8.98 10.83", "Zr -0.63 11.00 10.70", "Zr -1.30 3.59 10.70", "Zr 5.02 7.29 10.70", "Zr 5.26 10.75 10.37", "Zr 4.59 3.34 10.37", "Zr -1.06 7.04 10.37", "Zr 7.73 2.12 10.30", "Zr -3.57 9.53 10.30", "Zr 2.08 5.83 10.30", "Zr 2.23 9.19 10.06", "Zr 1.56 1.78 10.06", "Zr 7.88 5.48 10.06", "O 0.22 0.24 10.01", "O 6.54 3.95 10.01", "O 0.89 7.65 10.01", "O 8.13 0.09 9.71", "O 2.48 3.79 9.71", "O -3.17 7.50 9.71", "O 3.37 7.38 9.39", "O 9.02 3.68 9.39", "O -2.28 11.09 9.39", "O 0.49 10.37 9.16", "O -0.18 2.96 9.16", "O 6.14 6.66 9.16", "O 5.18 10.27 8.44", "O 4.51 2.86 8.44", "O -1.14 6.57 8.44"]}, "run_times": ["r²SCAN+rVV10 relaxation of the starting surface in our DFT code, with other functionals' single points (126 atoms): 609 s on 16 vCPUs (AMD EPYC).", "r²SCAN+rVV10 relaxations of a gas in our DFT code, with other functionals' single points, 6 runs (2 to 5 atoms): 29 to 1,851 s each on 8 vCPUs (AMD EPYC, Intel Xeon).", "r²SCAN+rVV10 relaxations with the treatment undone, in our DFT code (126 atoms): 1,181 s on 16 vCPUs (AMD EPYC).", "HSE06 single points in our DFT code, from r²SCAN+rVV10's states, 2 runs (120 to 126 atoms): 54 to 87 s each on one H200.", "basin hopping on the learned potentials PET-MAD-XS and PET-MAD-S (1.6), 2 runs (120 atoms): 1,696 to 1,796 s each on 16 vCPUs (AMD EPYC).", "r²SCAN+rVV10 relaxations of a coverage's candidates in our DFT code, with other functionals' single points, 3 runs (120 atoms): 1,316 to 3,152 s each on 16 vCPUs (AMD EPYC 9755, Intel Xeon).", "relaxations with a learned potential, and not DFT, 2 runs (120 atoms): 1 to 2 s each on one shared H100.", "r²SCAN+rVV10 relaxations of the surfaces that products leave behind, in our DFT code, with other functionals' single points (115 atoms): 1,240 s on 16 vCPUs (Intel Xeon)."]}